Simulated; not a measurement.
{"formula": "La4Ir2S", "space_group": "C2/m", "property": "Bader charges", "method": {"name": "r²SCAN, with Bader's analysis of the density", "program": "our DFT code", "known_error": "In our tests on over 100 crystals, our DFT code's and VASP's mean charges of an element differed by 0.01 e in the median, and by about 0.3 e at most, in perchlorates, where our DFT code's match a calculation with all the electrons."}, "notes": ["Sites are numbered by element in the order of the structure's list, and are given only where an element's atoms differ by 0.05 e or more.", "A Bader charge is not an oxidation state: in a salt it's usually smaller, and in an alloy it also counts how the atoms share the space.", "Our own script averages the atoms' charges, and gives any maximum of the density on a bond between two like atoms of a non-metal or metalloid to those atoms.", "Electrons between the atoms, as in an electride, count as an atom's unless the density has a maximum there.", "The values leave out spin–orbit coupling."], "structure": {"cell": {"a": 15.585, "b": 4.192, "c": 7.272, "beta": 115.25}, "sites": [["La", "4i", 0.1345, 0, 0.4533], ["La", "4i", 0.3542, 0, 0.9956], ["Ir", "4i", 0.2705, 0, 0.276], ["S", "2a", 0, 0, 0]], "relaxed_in": "r²SCAN", "starting_structure": "a calculated one from the Alexandria database"}, "values": {"mean_charges_e": {"La": 1.37, "Ir": -2.0, "S": -1.48}, "charges_of_unlike_sites_e": {"La1": 1.29, "La2": 1.45}, "mean_basin_volumes_Å3": {"La": 27.6, "Ir": 35.9, "S": 32.9}}, "ground_state": {"method": "r²SCAN", "program": "our DFT code", "energy_above_hull_meV_per_atom": 95, "magnetic_order": "none"}, "run_times": {"this_property": ["Our DFT code, r²SCAN single point with Bader charges (7 atoms, 432 k-points): 12 s on 16 vCPUs (AMD EPYC)."]}}